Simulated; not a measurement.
{"material": "amorphous SiO₂/largely crystalline HfO₂ with an oxide layer of 75% Ta and 25% Mo", "family": "dipole layers between amorphous silica and largely crystalline hafnia", "design": {"dopant": "Mo", "codopant": "Ta", "share": 75}, "added_cations_1e14_per_cm2": {"Mo": 1.81, "Ta": 5.44}, "method": "Learned potentials made this structure. NEP89 quenched the two films, and PET-MAD relaxed them, and then, with every mass set to 25 u, melted the middle of the stack at 5000 K, held it at 3200 K for 4.5 ps, cooled it to 1400 K in 9 ps and then to 100 K, and relaxed it. r²SCAN at 500 eV (PAW, Γ point, dipole correction) then relaxed it for up to 12 steps, towards 0.12 eV/Å. Atoms tagged 0 stayed where the potentials put them, and those tagged 2 moved as one body. The undoped stacks' and crystalline oxides' values were calculated beforehand in the DFT code, with the same PAW files. A threshold shift is the vacuum step of a blank, which is the same stack with a layer of HfO₂, less this stack's.", "check_against_measurements": "This method missed its check: for six elements, differences between mean shifts were 0.32 V off, where 0.25 was allowed and predicting no change gives 0.44. That supports a large change's direction, and not its size. The other quantities are unchecked. No measured shift was compared for Mo.", "limits": "There is no silicon channel, gate metal or fixed charge, and the layer was put at the interface by hand. The potentials have no explicit long-range electrostatics. PET-MAD's energies favour large dipoles more than r²SCAN's do, so it probably exaggerates differences between layers. The slab's free faces can set its gap. The melt's height is fixed by an assumed volume for each oxide, which the added thickness mostly repeats.", "note": "This is one small glass. Its step scatters from glass to glass by 0.6 to 1.2 V, depending on the layer, so only the mean of many is a prediction. A state's shares are as the DFT code divides it among the atoms, and another division would give other shares.", "zero_of_the_shifts": "The blank only adds HfO₂ to HfO₂, which should shift nothing, yet its vacuum step lies 0.26 ± 0.05 V from that of the stack with no layer, for an unknown cause. So the zero of these shifts is unsure by about that much, and those from the blank were mostly more negative than the measured ones.", "threshold_shift_of_all_cells_V": {"mean": -0.332, "standard_error": 0.071, "cells": 123, "mean_from_the_stack_with_no_layer": -0.061}, "r2SCAN": {"vacuum_step_hafnia_less_silica_eV": -1.565, "slab_gap_eV": 2.741, "highest_filled_state_shares": {"O": 0.93, "Si": 0.0, "Hf": 0.05, "Ta": 0.01, "Mo": 0.0}, "lowest_empty_state_shares": {"O": 0.37, "Si": 0.01, "Hf": 0.0, "Ta": 0.07, "Mo": 0.55}, "threshold_shift_V": 0.275, "largest_force_left_eV_per_angstrom": 0.085, "dopants": {"Mo": {"effective_coordination_number": 4.25, "oxygen_bond_angstrom": 1.795, "share_of_its_oxygens_on_Si": 0.11, "share_of_its_oxygens_on_Hf": 0.22}, "Ta": {"effective_coordination_number": 4.72, "oxygen_bond_angstrom": 1.911, "share_of_its_oxygens_on_Si": 0.19, "share_of_its_oxygens_on_Hf": 0.52}}, "Si_O_Si_bridges": 45, "oxygens_on_one_Si": 6, "O_O_bonds": 0}, "structure_from_the_learned_potentials": {"cell_angstrom": [10.5, 10.5, 30.0], "elements": "O Si O Si O O O Si Si Si Si O O O O O O O Si O O O O O O O O Si Si O O O Si Si Si Si O O O O O Si O Si Si O O Si O O O Si Si Si O O Si O O O O O O O O O O Si Si O O Si O O O Hf Hf O O O O Hf Hf O O Hf O O O Hf Hf O Hf O O O O O O Hf Hf Hf O Hf Hf O O O O O O O O O Hf Hf Hf O O O O Hf Hf O O O Hf O O Hf O Hf Hf O Hf O O O O Hf O O O O Ta O O Ta O O O Ta O O O O O O O Mo O O O Mo Ta O O O O Ta O O Ta", "tags": "00011100100010000111001100100010110000110000111000011111110011111011111012211122112222122111112111222211121111111112222122222211112121212212222211111111111111111111111111111", "positions_angstrom": [[5.39, 8.342, 5.747], [2.246, 3.444, 5.831], [2.34, 6.485, 7.815], [2.057, 8.459, 11.75], [9.011, 5.359, 10.506], [4.551, 9.016, 14.303], [1.194, 2.421, 5.114], [0.856, 8.887, 6.33], [7.581, 4.845, 9.987], [4.861, 2.137, 6.446], [2.404, 6.354, 6.186], [0.125, 1.775, 7.439], [9.753, 9.83, 10.239], [1.341, 10.381, 5.892], [5.27, 7.155, 8.063], [6.27, 3.005, 6.458], [5.158, 4.375, 8.306], [2.561, 1.978, 12.17], [2.839, 2.305, 10.627], [5.926, 9.881, 12.289], [3.773, 2.955, 5.539], [7.704, 4.504, 8.342], [8.541, 10.001, 12.517], [3.768, 5.922, 10.93], [3.962, 6.274, 5.818], [1.108, 8.76, 7.927], [2.173, 8.12, 10.162], [6.443, 4.4, 7.31], [5.823, 9.786, 6.361], [7.312, 9.922, 5.772], [7.392, 0.33, 10.304], [1.628, 7.661, 5.591], [5.161, 6.718, 11.041], [6.856, 3.274, 12.459], [0.986, 2.712, 8.419], [5.941, 8.342, 8.918], [6.418, 5.698, 6.318], [5.719, 9.681, 7.99], [0.005, 1.148, 12.307], [0.706, 9.188, 12.226], [4.353, 1.982, 7.997], [0.433, 1.247, 5.935], [5.031, 0.62, 5.888], [8.786, 10.09, 6.325], [10.001, 10.17, 11.815], [5.102, 8.17, 10.269], [3.372, 9.325, 12.087], [1.553, 7.498, 8.829], [9.752, 8.802, 6.062], [9.444, 0.815, 5.473], [1.853, 4.984, 5.496], [2.46, 5.664, 11.887], [0.027, 5.235, 9.977], [4.793, 8.865, 12.737], [6.649, 9.525, 15.562], [3.031, 3.765, 9.815], [7.2, 0.25, 11.93], [4.476, 2.058, 10.39], [0.121, 3.906, 9.066], [8.699, 10.322, 7.94], [7.542, 8.405, 9.271], [6.428, 5.925, 10.42], [7.765, 3.946, 13.661], [0.247, 6.628, 9.209], [1.627, 1.762, 9.636], [2.088, 3.343, 7.43], [1.122, 5.118, 11.157], [8.348, 9.838, 9.42], [4.392, 3.157, 9.106], [7.248, 3.546, 10.898], [7.009, 1.681, 12.622], [5.295, 6.881, 6.461], [0.653, 2.383, 19.306], [7.67, 0.552, 24.882], [7.342, 9.302, 23.069], [4.675, 5.706, 20.789], [3.364, 2.078, 16.898], [0.492, 7.703, 20.918], [10.111, 0.557, 24.831], [4.813, 9.309, 22.873], [5.97, 0.499, 21.296], [0.947, 9.64, 16.733], [0.979, 4.052, 23.358], [2.419, 4.051, 24.884], [4.86, 7.557, 24.831], [8.816, 5.802, 24.458], [8.767, 4.007, 20.602], [7.67, 4.052, 24.886], [2.092, 2.302, 23.07], [9.893, 2.475, 20.83], [9.9, 9.477, 20.639], [9.579, 9.572, 15.814], [4.657, 2.387, 20.695], [0.679, 0.535, 21.238], [2.42, 0.551, 24.884], [7.786, 0.228, 17.815], [4.565, 0.498, 16.725], [2.774, 9.259, 19.314], [7.342, 2.304, 23.071], [3.564, 5.802, 24.459], [3.565, 9.301, 24.458], [6.229, 4.054, 23.359], [8.616, 0.965, 20.492], [9.87, 5.632, 20.772], [1.912, 0.64, 19.509], [2.092, 9.302, 23.069], [5.838, 4.036, 21.288], [5.909, 7.545, 21.19], [0.19, 9.978, 18.893], [0.827, 4.041, 21.258], [1.606, 3.678, 17.154], [3.465, 0.603, 20.936], [4.337, 3.788, 17.368], [3.42, 4.126, 20.595], [4.307, 9.211, 20.763], [0.979, 0.552, 23.358], [8.816, 2.303, 24.459], [10.111, 4.058, 24.828], [10.065, 2.31, 22.874], [8.031, 9.166, 20.089], [7.67, 7.552, 24.883], [0.98, 7.553, 23.356], [8.815, 9.302, 24.458], [2.42, 7.551, 24.882], [10.064, 9.312, 22.872], [10.063, 5.811, 22.872], [6.918, 7.577, 19.368], [3.228, 2.211, 19.02], [6.012, 1.984, 19.245], [1.859, 7.364, 19.197], [2.092, 5.801, 23.069], [1.912, 4.005, 19.219], [6.229, 7.552, 23.358], [3.377, 7.33, 20.79], [6.229, 0.552, 23.357], [5.672, 9.417, 19.238], [7.342, 5.802, 23.072], [10.111, 7.558, 24.829], [8.436, 6.636, 20.005], [3.565, 2.302, 24.46], [4.814, 2.308, 22.875], [4.86, 4.056, 24.831], [4.861, 0.554, 24.83], [4.813, 5.811, 22.874], [0.468, 4.446, 15.787], [3.037, 2.586, 14.868], [0.41, 3.216, 14.312], [4.735, 5.607, 17.257], [4.99, 7.617, 17.053], [3.121, 5.866, 18.454], [5.741, 3.205, 15.11], [6.968, 0.436, 19.656], [0.663, 5.61, 19.227], [6.583, 5.089, 16.663], [5.262, 7.3, 12.557], [4.261, 5.5, 15.328], [5.356, 3.88, 12.669], [1.231, 0.383, 14.798], [7.858, 7.916, 17.49], [8.007, 9.433, 16.622], [7.969, 2.46, 16.31], [1.873, 0.792, 17.414], [9.111, 4.837, 15.918], [7.465, 3.886, 15.577], [4.493, 9.196, 16.125], [2.698, 8.97, 16.127], [2.102, 7.079, 12.571], [0.905, 7.879, 17.605], [5.692, 5.939, 19.033], [1.275, 1.723, 13.604], [1.221, 5.901, 15.266], [2.84, 4.622, 13.033], [4.203, 3.997, 14.214]]}, "structure_after_r2SCAN": {"cell_angstrom": [10.5, 10.5, 30.0], "elements": "O Si O Si O O O Si Si Si Si O O O O O O O Si O O O O O O O O Si Si O O O Si Si Si Si O O O O O Si O Si Si O O Si O O O Si Si Si O O Si O O O O O O O O O O Si Si O O Si O O O Hf Hf O O O O Hf Hf O O Hf O O O Hf Hf O Hf O O O O O O Hf Hf Hf O Hf Hf O O O O O O O O O Hf Hf Hf O O O O Hf Hf O O O Hf O O Hf O Hf Hf O Hf O O O O Hf O O O O Ta O O Ta O O O Ta O O O O O O O Mo O O O Mo Ta O O O O Ta O O Ta", "tags": "00011100100010000111001100100010110000110000111000011111110011111011111012211122112222122111112111222211121111111112222122222211112121212212222211111111111111111111111111111", "positions_angstrom": [[5.39, 8.342, 5.747], [2.246, 3.444, 5.831], [2.34, 6.485, 7.815], [2.077, 8.381, 11.764], [9.023, 5.33, 10.522], [4.515, 8.822, 14.411], [1.194, 2.421, 5.114], [0.856, 8.887, 6.33], [7.595, 4.826, 9.989], [4.861, 2.137, 6.446], [2.404, 6.354, 6.186], [0.125, 1.775, 7.439], [9.743, 9.788, 10.233], [1.341, 10.381, 5.892], [5.27, 7.155, 8.063], [6.27, 3.005, 6.458], [5.158, 4.375, 8.306], [2.568, 1.912, 12.15], [2.855, 2.275, 10.617], [5.909, 9.852, 12.443], [3.773, 2.955, 5.539], [7.704, 4.504, 8.342], [8.538, 9.899, 12.519], [3.804, 5.895, 10.926], [3.962, 6.274, 5.818], [1.108, 8.76, 7.927], [2.207, 8.094, 10.165], [6.443, 4.4, 7.31], [5.823, 9.786, 6.361], [7.312, 9.922, 5.772], [7.342, 0.211, 10.332], [1.628, 7.661, 5.591], [5.187, 6.706, 11.042], [6.867, 3.213, 12.442], [0.986, 2.712, 8.419], [5.941, 8.342, 8.918], [6.418, 5.698, 6.318], [5.719, 9.681, 7.99], [0.041, 1.015, 12.326], [0.68, 9.043, 12.204], [4.353, 1.982, 7.997], [0.433, 1.247, 5.935], [5.031, 0.62, 5.888], [8.786, 10.09, 6.325], [9.998, 10.062, 11.817], [5.133, 8.167, 10.286], [3.376, 9.252, 12.164], [1.553, 7.498, 8.829], [9.752, 8.802, 6.062], [9.444, 0.815, 5.473], [1.853, 4.984, 5.496], [2.502, 5.595, 11.881], [0.04, 5.223, 9.995], [4.79, 8.792, 12.838], [6.617, 9.482, 15.584], [3.032, 3.755, 9.824], [7.193, 0.161, 11.963], [4.491, 2.052, 10.379], [0.121, 3.906, 9.066], [8.699, 10.322, 7.94], [7.554, 8.359, 9.222], [6.45, 5.908, 10.425], [7.769, 3.922, 13.623], [0.257, 6.625, 9.237], [1.641, 1.755, 9.621], [2.088, 3.343, 7.43], [1.139, 5.08, 11.17], [8.342, 9.795, 9.409], [4.39, 3.157, 9.102], [7.254, 3.516, 10.884], [7.066, 1.624, 12.603], [5.295, 6.881, 6.461], [0.372, 2.229, 19.248], [7.302, 0.427, 24.803], [6.974, 9.177, 22.99], [4.362, 5.596, 20.68], [3.217, 1.922, 16.901], [0.209, 7.567, 20.877], [9.743, 0.432, 24.752], [4.445, 9.184, 22.794], [5.634, 0.37, 21.215], [0.928, 9.441, 16.663], [0.612, 3.927, 23.279], [2.051, 3.926, 24.805], [4.492, 7.432, 24.752], [8.448, 5.677, 24.379], [8.478, 3.898, 20.411], [7.302, 3.927, 24.808], [1.725, 2.177, 22.991], [9.562, 2.355, 20.741], [9.577, 9.316, 20.559], [9.566, 9.625, 15.779], [4.358, 2.267, 20.639], [0.343, 0.386, 21.163], [2.052, 0.426, 24.805], [7.654, 0.265, 17.812], [4.454, 0.378, 16.726], [2.512, 9.126, 19.252], [6.974, 2.178, 22.992], [3.196, 5.676, 24.38], [3.197, 9.176, 24.379], [5.862, 3.929, 23.28], [8.294, 0.833, 20.487], [9.544, 5.533, 20.66], [1.616, 0.498, 19.475], [1.724, 9.177, 22.99], [5.512, 3.913, 21.22], [5.598, 7.451, 21.049], [-0.058, 9.777, 18.83], [0.485, 3.909, 21.184], [1.466, 3.553, 17.148], [3.14, 0.475, 20.889], [4.236, 3.627, 17.313], [3.098, 3.99, 20.605], [4.027, 9.097, 20.687], [0.611, 0.427, 23.28], [8.448, 2.178, 24.38], [9.743, 3.932, 24.749], [9.697, 2.184, 22.795], [7.68, 9.066, 20.034], [7.303, 7.427, 24.804], [0.612, 7.427, 23.277], [8.447, 9.177, 24.379], [2.052, 7.426, 24.803], [9.696, 9.186, 22.793], [9.696, 5.686, 22.794], [6.613, 7.494, 19.185], [2.961, 2.102, 18.986], [5.715, 1.886, 19.183], [1.631, 7.21, 19.168], [1.724, 5.676, 22.99], [1.62, 3.848, 19.226], [5.862, 7.427, 23.279], [3.076, 7.232, 20.787], [5.861, 0.427, 23.278], [5.372, 9.349, 19.107], [6.975, 5.676, 22.993], [9.743, 7.432, 24.75], [8.176, 6.613, 19.895], [3.197, 2.176, 24.381], [4.447, 2.183, 22.796], [4.492, 3.931, 24.752], [4.493, 0.429, 24.751], [4.446, 5.686, 22.795], [0.397, 4.32, 15.733], [3.031, 2.471, 14.86], [0.363, 2.975, 14.371], [4.712, 5.411, 17.272], [5.152, 7.47, 17.193], [3.039, 5.75, 18.523], [5.782, 3.122, 15.087], [6.676, 0.335, 19.587], [0.426, 5.489, 19.167], [6.56, 4.934, 16.731], [5.296, 7.255, 12.568], [4.298, 5.417, 15.325], [5.352, 3.766, 12.674], [1.399, 0.156, 14.725], [7.892, 7.987, 17.508], [8.002, 9.486, 16.624], [8.108, 2.419, 16.201], [1.712, 0.632, 17.378], [9.077, 4.885, 15.824], [7.485, 3.833, 15.538], [4.532, 9.045, 16.237], [2.759, 8.718, 16.302], [2.146, 7.001, 12.581], [0.754, 7.685, 17.504], [5.585, 5.695, 19.048], [1.337, 1.569, 13.611], [1.309, 5.648, 15.134], [2.886, 4.528, 13.005], [4.208, 3.894, 14.228]]}, "run_times": ["melt and quench of 2 cells with the learned potential PET-MAD, 64 runs (173 atoms): 2,261 to 5,002 s each on 4 vCPUs (AMD EPYC, Intel Xeon).", "r²SCAN relaxation, 128 runs (173 atoms): 143 to 1,154 s each on 16 vCPUs (AMD EPYC, Intel Xeon).", "HSE06 single point, 4 runs (173 atoms): 465 to 1,065 s each on 16 vCPUs (AMD EPYC, Intel Xeon)."]}